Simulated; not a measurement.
{"formula": "LuCo3B2", "space_group": "P6/mmm", "property": "the elastic constants, and the bulk, shear and Young's moduli, in HSE06+D3", "method": {"name": "small strains in HSE06, starting from the crystal as relaxed in HSE06+D3", "program": "dft", "run_in": "HSE06+D3", "as_run": ["There are no reliable elastic constants in HSE06+D3. The different strains' stresses disagree too much to give reliable elastic constants."], "in_general": "The crystal is relaxed in HSE06, with D3 dispersion if its ground state is in HSE06+D3 or has layers, chains or molecules, and strained slightly along each independent direction, in its magnetic order. Each cell's atoms are relaxed on a coarse k-mesh, and r²SCAN's change of stress on a fine one corrects for that, except in magnetic, correlated or nearly gapless insulators. The moduli are Hill's means at 0 K. The DFT code relaxes the crystal and each strained cell's atoms, and gives the stresses. Our own scripts combine them and fit the constants.", "caveats": ["Those differ slightly, which adds to the error of any difference between the runs, and can by itself fail a check."]}, "caution": "Some of these results are doubtful; see the notes after them.", "values": {"bulk_modulus_in_HSE06+D3_in_GPa": null, "shear_modulus_in_HSE06+D3_in_GPa": null, "Young's_modulus_in_HSE06+D3_in_GPa": null}, "structure": {"cell": {"a": 4.973, "c": 2.931}, "sites": [["Lu", "1a", 0, 0, 0], ["Co", "3g", 0.5, 0, 0.5], ["B", "2c", "1/3", "2/3", 0]], "relaxed_in": "HSE06+D3", "starting_structure": "a measured one from the Crystallography Open Database"}, "notes_on_the_results": {"notes": ["There are no reliable elastic constants in HSE06+D3. The different strains' stresses disagree too much to give reliable elastic constants.", "A linear fit to the stresses all the same gives, in GPa, C₁₁ = 356, C₁₂ = 105, C₁₃ = 55.4, C₃₃ = 190, C₄₄ = 165 (atoms relaxed under strains of about 2%, x along a and y in the plane of a and b, averaged over magnetic domains). Hill's mean of those gives a bulk modulus of 140 GPa and a shear modulus of 133 GPa. These numbers may be far off, and don't count as results."], "on_the_method": {"caveats": ["Its ground state is ferrimagnetic by opposed spins, unequal in size or number, on sites that are all alike in the starting structure."]}}, "run_times": {"this_calculation": ["r²SCAN+rVV10 relaxation in a fixed cell for the elastic constants, 14 runs (6 atoms, 4,508 k-points, spin-polarised): from 2.5 min to 7.2 min (both of those: 3 steps) on 16 vCPUs, summing to 67 min.", "HSE06+D3 relaxation in a fixed cell for the elastic constants, 7 runs (6 atoms, 225 k-points, spin-polarised): from 4.7 min to 13 min (both of those: 4 steps) on 16 vCPUs, summing to 58 min.", "r²SCAN+rVV10 single point for the elastic constants, 26 runs (6 atoms, spin-polarised): from 8 s (225 k-points) to 16 s (300 k-points) on 4 vCPUs (AMD EPYC), summing to 4.8 min.", "r²SCAN+rVV10 single point for the elastic constants, 14 runs (6 atoms, 4,508 k-points, spin-polarised): 60 s to 3.2 min each on 16 vCPUs, summing to 24 min.", "HSE06+D3 single point for the elastic constants, 9 runs (6 atoms, 300 k-points, spin-polarised): 2.9 to 17 min each on 16 vCPUs, summing to 85 min.", "Together these used 63 vCPU-hours."]}}